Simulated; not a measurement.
{"formula": "YNiGa2", "space_group": "Cmcm", "property": "electric field gradients and quadrupole couplings", "method": {"name": "r²SCAN", "program": "our DFT code", "known_error": "In our tests on 74 crystals, 83 quadrupole couplings of various elements lay typically 10% from the measured ones, and within 25% four times in five, though small ones can be far off."}, "notes": ["The gradients are for atoms at rest. Vzz is the tensor's principal value of largest size. A coupling is the size of eQVzz/h, for the isotope's tabulated quadrupole moment Q (Stone, IAEA, INDC(NDS)-0833, 2021).", "The gradient at Ni is less sure than the known error says. In our repeats of gradients over 0.3 × 10²¹ V/m² that passed our other checks, our DFT code's and VASP's sizes differed by over a quarter at 17 of 48 sites of Ni and 12 of 44 of Ir, against 4% of all others.", "The remaining notes are on the crystal's structure and ground state.", "A real form can lie above another if it is made at high pressure or temperature. DFT can also misrank two forms, as r²SCAN puts rutile above anatase, and hcp Co above bcc."], "caution": "Some of these results are doubtful; see the notes after them.", "values": {"sites": {"Y": {"Vzz_1e21_V_per_m2": -5.2, "asymmetry": 0.92}, "Ni": {"Vzz_1e21_V_per_m2": 3.26, "asymmetry": 0.67, "isotope": "61Ni", "quadrupole_coupling_size_MHz": 12.8, "highest_NQR_line_MHz": 6.85}, "Ga": {"Vzz_1e21_V_per_m2": 6.66, "asymmetry": 0.07, "Vzz_axis": "along b", "isotope": "69Ga", "quadrupole_coupling_size_MHz": 27.5, "highest_NQR_line_MHz": 13.8}}}, "structure": {"cell": {"a": 4.063, "b": 10.183, "c": 6.628}, "sites": [["Y", "4c", 0, 0.0684, 0.25], ["Ni", "4c", 0, 0.7879, 0.25], ["Ga", "8f", 0, 0.3504, 0.0551]], "relaxed_in": "r²SCAN", "starting_structure": "a measured one from the Crystallography Open Database"}, "ground_state": {"method": "r²SCAN", "program": "our DFT code", "energy_above_hull_meV_per_atom": 14, "magnetic_order": "none"}, "notes_on_the_results": {"notes": ["Among the atoms of Ga, Vzz lies along 2 different directions.", "By Löwdin's projections, Ga's p orbital along the axis of Vzz holds 0.73 electrons, and the two across it 0.85 each on average. These counts move charge from anions to cations, so they compare only between sites with like neighbours, and to about 0.03 electron. In our tests an imbalance of under 0.2 electron followed the gradient poorly.", "At Y and Ni, a coarser mesh of k-points may change the gradient by up to a quarter, or by 0.04 × 10²¹ V/m² where it is small.", "Where the asymmetry is near 1, Vzz's sign and axis say little.", "The remaining notes are on the crystal's structure and ground state.", "The crystal lies 14 meV per atom above another structure of this formula, one built by analogy with a form of SmNiGa₂, in space group Cmmm."]}, "run_times": {"this_property": ["Our DFT code, r²SCAN single point with electric field gradients, 2 runs (8 atoms): 15 s (1,536 k-points) and 23 s (2,880 k-points) on 16 vCPUs (AMD EPYC).", "Our DFT code, r²SCAN single point (8 atoms, 640 k-points): 30 s on 4 vCPUs (AMD EPYC).", "Together these used 12 vCPU-minutes."]}}